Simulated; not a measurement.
{"formula": "CoO", "space_group": "R-3m", "property": "the optical frequencies, with the atoms that move in each", "method": {"name": "lattice dynamics at Γ, starting from the crystal as relaxed in vdW-DF3-opt2", "program": "VASP 6.6.1", "run_in": "vdW-DF3-opt2", "as_run": ["VASP calculated the vibrations at Γ from displacements in vdW-DF3-opt2, for the relaxed crystal, in its magnetic order."], "in_general": "The harmonic frequencies at the zone centre of the primitive cell are calculated in the ground state's own method and magnetic order, for a metal or an insulator. They leave out the longitudinal shift, anharmonicity and the rest of the zone, so they can't show that a crystal is stable. Against 15 or more crystals' measurements, r²SCAN's and HSE06's highest frequency was typically 2 or 3% off, more if soft. Our DFT code gives the force constants, or VASP the forces on displaced atoms, from which our own scripts take them. The scripts impose the crystal's symmetry and the acoustic sum rule, and find the modes.", "caveats": ["The ground state's runs didn't search the filling of the open d or f shell, so a state of lower energy, perhaps with a gap, may have been missed."]}, "notes": ["VASP calculated the vibrations at Γ from displacements in vdW-DF3-opt2, for the relaxed crystal, in its magnetic order."], "values": {"lowest_optical_vibration_at_Γ_in_cm⁻¹": 356, "highest_vibration_at_Γ_without_the_longitudinal_shift_in_cm⁻¹": 374}, "structure": {"cell": {"a": 2.788, "c": 7.996}, "sites": [["Co", "3a", 0, 0, 0], ["O", "3b", 0, 0, 0.5]], "relaxed_in": "vdW-DF3-opt2", "starting_structure": "a measured one from the Crystallography Open Database"}, "notes_on_the_results": {"notes": ["Optical vibrations at Γ in cm⁻¹, each with the element that has the largest share of its kinetic energy: 356 (×2, 79% O), 374 (79% O).", "Each element's frequency in cm⁻¹, if one of its atoms moved in every primitive cell, all in step, with the other atoms held, as a root mean square over sites and directions: Co 167 and O 321. That leaves out the forces between an atom and its own copies, the nearest 2.8 Å away, so an atom that moved alone could be far faster. The root mean square of all the frequencies at Γ, with the three acoustic ones as zero, is 256 cm⁻¹."]}, "run_times": {"this_calculation": ["VASP, vdW-DF3-opt2 forces in one displaced cell for Γ phonons, 2 runs (4 atoms, 6,250 k-points, spin-polarised): 8.2 to 13 min each on 16 vCPUs (AMD EPYC)."]}}